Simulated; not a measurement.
{"formula": "CuPdTe3", "space_group": "P2_1/m", "property": "electric field gradients and quadrupole couplings", "method": {"name": "r²SCAN+rVV10", "program": "our DFT code", "known_error": "In our tests on 74 crystals, 83 quadrupole couplings of various elements lay typically 10% from the measured ones, and within 25% four times in five, though small ones can be far off."}, "notes": ["The gradients are for atoms at rest. Vzz is the tensor's principal value of largest size. A coupling is the size of eQVzz/h, for the isotope's tabulated quadrupole moment Q (Stone, IAEA, INDC(NDS)-0833, 2021). A site's number counts its element's sites in the structure's order.", "Spin–orbit coupling is left out, which can move the gradients at and beside Te. In our tests it moved some heavy elements' by next to nothing, and Bi's in Bi₂Se₃ by over half.", "The gradient at Pd is what is left of large parts that cancel. In our repeats of gradients over 0.3 × 10²¹ V/m² that passed our other checks, our DFT code's and VASP's sizes differed by over a quarter at 3 of 36 sites of Pd and 12 of 55 of Pt."], "caution": "Some of these results are doubtful; see the notes after them.", "values": {"sites": {"Cu": {"Vzz_1e21_V_per_m2": -1.55, "asymmetry": 0.68, "Vzz_axis": "towards a neighbouring Te", "isotope": "63Cu", "quadrupole_coupling_size_MHz": 8.22, "highest_NQR_line_MHz": 4.41}, "Pd": {"Vzz_1e21_V_per_m2": -0.34, "asymmetry": 1.0, "isotope": "105Pd", "quadrupole_coupling_size_MHz": 5.39, "highest_NQR_line_MHz": 1.43}, "Te1": {"Vzz_1e21_V_per_m2": -23.3, "asymmetry": 0.79}, "Te2": {"Vzz_1e21_V_per_m2": 23.7, "asymmetry": 0.51}, "Te3": {"Vzz_1e21_V_per_m2": 30.1, "asymmetry": 0.16}}}, "structure": {"cell": {"a": 5.299, "b": 4.082, "c": 11.903, "beta": 101.81}, "sites": [["Cu", "2e", 0.1538, 0.25, 0.4139], ["Pd", "2e", 0.4466, 0.25, 0.8471], ["Te", "2e", 0.1469, 0.25, 0.6261], ["Te", "2e", 0.312, 0.25, 0.2293], ["Te", "2e", 0.7843, 0.25, 0.0633]], "relaxed_in": "r²SCAN+rVV10", "starting_structure": "a calculated one from the Alexandria database"}, "ground_state": {"method": "r²SCAN+rVV10", "program": "our DFT code", "energy_above_hull_meV_per_atom": 94, "magnetic_order": "none"}, "notes_on_the_results": {"notes": ["By Löwdin's projections, Cu's d orbitals hold 9.74 electrons, and dxy + dx²−y² − (dxz + dyz)/2 − dz² is +0.05, with z along the axis of Vzz. These counts move charge from anions to cations, so they compare only between sites with like neighbours, and to about 0.03 electron. A positive imbalance makes Vzz more positive, but uneven p orbitals, which aren't counted, often outweigh it.", "At Pd, Te1, Te2 and Te3, a coarser mesh of k-points may change the gradient by up to a quarter, or by 0.04 × 10²¹ V/m² where it is small.", "Where the asymmetry is near 1, Vzz's sign and axis say little."]}, "run_times": {"this_property": ["Our DFT code, r²SCAN+rVV10 single point with electric field gradients, 2 runs (10 atoms): 22 s (768 k-points) and 76 s (1,560 k-points) on 16 vCPUs.", "Our DFT code, r²SCAN+rVV10 single point (10 atoms, 360 k-points): 22 s on 16 vCPUs (AMD EPYC).", "Together these used 32 vCPU-minutes."]}}